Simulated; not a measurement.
{"formula": "La3PrZr4O14", "space_group": "R-3m", "property": "electric field gradients and quadrupole couplings", "method": {"name": "r²SCAN", "program": "our DFT code", "known_error": "In our tests on 74 crystals, 83 quadrupole couplings of various elements lay typically 10% from the measured ones, and within 25% four times in five, though small ones can be far off."}, "notes": ["The gradients are for atoms at rest. Vzz is the tensor's principal value of largest size. A coupling is the size of eQVzz/h, for the isotope's tabulated quadrupole moment Q (Stone, IAEA, INDC(NDS)-0833, 2021). A site's number counts its element's sites in the structure's order.", "Any hyperfine field from the 4f moments of Pr is left out.", "The remaining notes are on the crystal's structure and ground state.", "Pr is calculated as trivalent, with its 4f electrons held in the core, so their moment and levels are left out. Its PAW file is pslibrary's, regenerated with an added f projector that was set by agreement with VASP.", "Pr's filled 4f level can really lie above the anions' bands, and narrow the gap greatly.", "The gap in r²SCAN is usually too narrow, unless a real 4f level lies inside it."], "caution": "Some of these results are doubtful; see the notes after them.", "structure": {"cell": {"a": 7.633, "c": 18.729}, "sites": [["La", "9d", 0.5, 0, 0.5], ["Pr", "3a", 0, 0, 0], ["Zr", "3b", 0, 0, 0.5], ["Zr", "9e", 0.5, 0, 0], ["O", "6c", 0, 0, 0.1248], ["O", "18h", 0.1378, 0.8622, 0.4438], ["O", "18h", 0.1385, 0.8615, 0.6937]], "relaxed_in": "r²SCAN", "starting_structure": "a guess, made by putting other elements into another crystal's structure, and relaxing or resizing it with learned potentials"}, "values": {"sites": {"La": {"Vzz_1e21_V_per_m2": -16.0, "asymmetry": 0.02, "Vzz_axis": "towards a neighbouring O", "isotope": "139La", "quadrupole_coupling_size_MHz": 79.8, "highest_NQR_line_MHz": 17.1}, "Pr": {"Vzz_1e21_V_per_m2": null}, "Zr1": {"Vzz_1e21_V_per_m2": 11.3, "asymmetry": 0.0, "isotope": "91Zr", "quadrupole_coupling_size_MHz": 48.0, "highest_NQR_line_MHz": 14.4}, "Zr2": {"Vzz_1e21_V_per_m2": 11.7, "asymmetry": 0.04, "isotope": "91Zr", "quadrupole_coupling_size_MHz": 49.8, "highest_NQR_line_MHz": 14.9}, "O1": {"Vzz_1e21_V_per_m2": 0.23, "asymmetry": 0.0, "isotope": "17O", "quadrupole_coupling_size_MHz": 0.14, "highest_NQR_line_MHz": 0.042}, "O2": {"Vzz_1e21_V_per_m2": 1.94, "asymmetry": 0.89, "isotope": "17O", "quadrupole_coupling_size_MHz": 1.2, "highest_NQR_line_MHz": 0.324}, "O3": {"Vzz_1e21_V_per_m2": 2.03, "asymmetry": 0.96, "isotope": "17O", "quadrupole_coupling_size_MHz": 1.26, "highest_NQR_line_MHz": 0.335}}}, "ground_state": {"method": "r²SCAN", "program": "our DFT code", "energy_above_hull_meV_per_atom": 0, "magnetic_order_without_4f_moments": "none"}, "notes_on_the_results": {"notes": ["In 10²¹ V/m², Vzz comes out as −18.3 (asymmetry 0.00) at Pr. That isn't given as a value, since the 4f electrons are frozen as a round shell, which leaves out their own gradient.", "Among the atoms of La, Vzz lies along 3 different directions.", "Where the asymmetry is near 1, Vzz's sign and axis say little."]}, "run_times": {"this_property": ["Our DFT code, r²SCAN single point with electric field gradients (22 atoms, 5×5×5 k-mesh): 9 s on 4 vCPUs (AMD EPYC)."]}}